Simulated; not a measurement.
{"formula": "GaAs", "space_group": "F-43m", "property": "a calculation that gave no result", "of": {"calculation": "a search for hops in a learned potential", "settings": {"ion": "As", "by": "interstitial"}}, "method": {"name": "a search for hops in a learned potential, for the crystal as relaxed in r²SCAN", "program": "UPET 0.3.1, and the DFT code"}, "structure": {"cell": {"a": 5.666}, "sites": [["Ga", "4a", 0, 0, 0], ["As", "4c", 0.25, 0.25, 0.25]], "relaxed_in": "r²SCAN", "starting_structure": "a measured one from the Crystallography Open Database"}, "ground_state": {"method": "r²SCAN", "program": "dft", "energy_above_hull_meV_per_atom": 0, "magnetic_order": "none"}, "notes_on_the_results": {"notes": ["No barrier is given for interstitial As, since the search in the learned potential failed to reach the saddle of a hop that may decide the barrier, and a second search, in PET-OMat, gave no sound path either. So DFT had no sound path to calculate. The search ran in the learned potential PET-MAD, in a supercell of 54 atoms that repeats every 12.0 Å, with the crystal's lattice held. The interstitial and its saddles were then relaxed again in a cell of 324 atoms (20.8 Å), whose energies are given. The potential has no notion of charge. The interstitial can rest in several forms. Form A is a pair of As atoms 2.37 Å apart that share one As site. Form B, which is 0.01 eV higher, is at (0.21, 0.38, 0.62), with 1 Ga at 2.28 Å and 2 As at 2.42 Å. Energies are counted from the interstitial's lowest form. The interstitial's lowest hops are one from form A to form B, in which 2 atoms move together, by 1.89 and 1.30 Å, with its saddle at 0.31 eV; one from form A to form A, of 1.92 Å along ⟨110⟩, at 0.32 eV; one from form A to form A, in which 2 atoms move together, by 1.98 and 1.98 Å, at 0.61 eV in the smaller cell. A saddle that is given only for the smaller cell couldn't be followed into the larger. Of 14 candidate hops, 5 were followed to a saddle, and 2 of those proved to be several hops in a row. As the potential relaxes them, without DFT, the hops that it followed to a saddle cross the crystal in all three directions at 0.31 eV, which is at best an upper limit. That figure doesn't count as a value. Halfway along, and roughly relaxed by the potential in the smaller cell, one hop whose saddle wasn't reached lies at 0.28 eV. The search broke down there, so that is no result. Every barrier, place, length and energy here, but the perfect crystal's, comes from structures that the learned potential relaxed and DFT didn't. Fixed settings of the search for hops, unless a run says otherwise: BFGS relaxes the defect's forms to 0.015 eV/Å or for 150 steps, whichever comes first. A band starts with 5 to 9 images between its ends, and has springs of 1 eV/Å² and the improved tangent. FIRE moves it to 0.3 eV/Å or for 25 steps, and then, with its top image climbing and looser limits for the others, to 0.04 eV/Å or for 80 steps. A band that passes a resting place is split there. A top image that hasn't settled is then moved on its own, by BFGS. A hop is given up if its ends relax to other places, if over 0.12 eV/Å is left on its top image, or if an atom jumps over 2.2 Å between images. In a larger cell BFGS relaxes each form and saddle to 0.01 eV/Å or for 110 steps, with a saddle kept from moving along its band. Any band still running 120 minutes into the search is stopped, and so is any relaxation at 180 minutes. Within one search, any second potential only recalculates the energies, with no atom moved, and its figures aren't given here.", "The remaining notes are on the crystal's structure and ground state.", "At its size, the gap in r²SCAN is typically 20 to 40% too narrow, by our tests, and can be under half the real one."]}, "run_times": {"this_calculation": ["The learned potential PET-MAD, relaxations and nudged elastic bands for an interstitial's hops (55 atoms, at least 5 paths, minima and saddles relaxed again with 325 atoms): 13 min on 16 vCPUs (AMD EPYC).", "The learned potential PET-OMat, relaxations and nudged elastic bands for an interstitial's hops (55 atoms, at least 9 paths, minima and saddles relaxed again with 325 atoms): 7.9 min on 16 vCPUs (Intel Xeon).", "Together these used 5.5 vCPU-hours."]}}